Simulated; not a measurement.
{"formula": "FrRbAg2Po2", "space_group": "P-3m1", "property": "effective masses", "method": {"name": "r²SCAN+rVV10 without spin–orbit coupling or phonons, as the bare bands' conductivity masses, averaged over each edge's carriers at 300 K", "program": "The DFT code and BoltzTraP2 26.3.1", "known_error": "Our tests don't cover masses that fail their checks, or that are from a gap under 0.1 eV."}, "notes": ["Carrier masses, by BoltzTraP2 on the DFT code's bands in r²SCAN+rVV10 without spin–orbit coupling, whose gap is 0.08 eV. They are averaged over the carriers in all of a band edge's valleys at 300 K, with one relaxation time. The figures in these notes are only a guide, and aren't given as values.", "The remaining notes are on the crystal's structure and ground state.", "Nearly all the compounds of Fr and Po from which the hull is built are copies of like elements' compounds, so a missing competing phase is likelier than usual.", "Without spin–orbit coupling, the gap in r²SCAN+rVV10 of a compound of Pb, Bi or Po can be far wider than the real one, as it is in PbTe and Bi₂Te₃."], "caution": "Some of these results are doubtful; see the notes after them.", "values": {"electron_mass_mₑ": null, "hole_mass_mₑ": null}, "structure": {"cell": {"a": 4.947, "c": 10.747}, "sites": [["Fr", "1a", 0, 0, 0], ["Rb", "1b", 0, 0, 0.5], ["Ag", "2d", "1/3", "2/3", 0.2669], ["Po", "2d", "1/3", "2/3", 0.7347]], "relaxed_in": "r²SCAN+rVV10", "starting_structure": "a guess, made by putting other elements into another crystal's structure, with its cell estimated from like compounds, by learned potentials and a fit to DFT's volumes"}, "ground_state": {"method": "r²SCAN+rVV10", "program": "dft", "energy_above_hull_meV_per_atom": 7, "magnetic_order": "none"}, "notes_on_the_results": {"notes": ["Electrons, whose edge lies at Γ: 0.018 mₑ in the ab plane and 0.29 along c, with a harmonic mean of 0.027. Their density-of-states mass, with all bands and valleys, is 0.038 mₑ. At the edge's own wavevector, the next band lies 0.83 eV higher. Among the states within 0.1 eV of the edge, that vertical distance falls to about 0.72 eV.", "Holes, whose edge lies at Γ: 0.24 mₑ in the ab plane and 4.39 along c, with a harmonic mean of 0.34. Their density-of-states mass, with all bands and valleys, is 0.86 mₑ. Two bands meet at the edge, to within 5 meV.", "With a gap under 0.1 eV the masses are unsure, since a slight error in the levels could close it, or change a light mass greatly."]}, "run_times": {"this_property": ["r²SCAN+rVV10 single point with band energies, 2 runs (6 atoms, 243 k-points): 37 s (bands at 31 k-points) and 42 s (bands at 47 k-points) on 4 vCPUs (Intel Xeon).", "r²SCAN+rVV10 single point with band energies, 4 runs (6 atoms, 243 k-points): from 14 s (bands at 97 k-points) to 34 s (bands at 320 k-points) on 16 vCPUs, summing to 77 s.", "BoltzTraP2, band interpolation and Boltzmann transport (6 atoms, 5 bands, 258 irreducible k-points): 10 s on 4 vCPUs (AMD EPYC).", "Together these used 26 vCPU-minutes."]}}